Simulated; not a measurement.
{"series": "Core levels of the products of the adsorption of SiH3(NiPr2) on the close-packed faces of bare metals", "what_changes": "the metal", "about": "These values are gathered from the members' own records, and the series may have further members that aren't given here. A pair of members is compared in the methods that have both. The methods disagree on it if two put it in opposite orders, each by more than any stated margin, and it's otherwise too close to tell if one is within that margin. Signs are counted likewise. A percentage is null where the mean size is within the margin. Agreement between methods doesn't show that they're right.", "quantities": [{"quantity": "Si 2p3/2 binding energy from the Fermi level, in eV", "methods_and_checks": ["Plane-wave PAW DFT in VASP 6.6.1, as the difference of total energies with and without a core hole, corrected on a surface for the hole's periodic images. Each functional takes the same structure, which r²SCAN+rVV10 in our DFT code relaxed, mostly from a learned potential's proposal. Each element's binding energies are tied to one measured line, so the functionals' agreement on their size shows little, and it's their changes between members that test them. The runs have a frozen core, and on our test molecules r²SCAN's 2p shifts of Al, Si, P and S were on average 6 to 7% larger than all-electron PySCF's, by up to 0.6 eV, and some metals' were off by as large a share or more. A small shift whose initial- and final-state parts nearly cancel can be off by a larger one. A member with unlike atoms of an element gives the sort that its note names. Unless the quantity names an element, that atom can be of another element from one member to the next, as the one that binds comes first. Outside metals each face has its own zero, its vacuum level, so a change of binding energy between faces includes that of their potentials, and spectra wouldn't show it as it stands. Members can differ in their site and coverage, and their own records have the known errors."], "members": [{"member": "bare Co(0001)", "note": "2p3/2 of Si in C6H15NSi, bonded to H and N, and to 3 Co of the surface; its sort is unchecked against measurements", "r²SCAN": 99.71, "RPBE": 99.76, "PBEsol": 99.81}, {"member": "bare Cu(111)", "note": "2p3/2 of Si in C6H16NSi, bonded to 2 H and N, and to 3 Cu of the surface; its sort is unchecked against measurements", "r²SCAN": 100.02, "RPBE": 100.06, "PBEsol": 100.07}, {"member": "bare Mo(110)", "note": "2p3/2 of Si in C6H16NSi, bonded to 2 H and N, and to 3 Mo of the surface; its sort is unchecked against measurements", "r²SCAN": 99.93, "RPBE": 99.97, "PBEsol": 100.01}, {"member": "bare Ru(0001)", "note": "2p3/2 of Si in C6H14NSi, bonded to N, and to 3 Ru of the surface; its sort is unchecked against measurements", "r²SCAN": 99.12, "RPBE": 99.18, "PBEsol": 99.28}, {"member": "bare Rh(111)", "note": "2p3/2 of Si in C6H14NSi, bonded to N, and to 3 Rh of the surface; its sort is unchecked against measurements", "r²SCAN": 99.3, "RPBE": 99.36, "PBEsol": 99.45}, {"member": "bare Pd(111)", "note": "2p3/2 of Si in C6H14NSi, bonded to N, and to 3 Pd of the surface; its sort is unchecked against measurements", "r²SCAN": 99.67, "RPBE": 99.71, "PBEsol": 99.79}, {"member": "bare Ta(110)", "note": "2p3/2 of Si in C6H14NSi, bonded to N, and to 4 Ta of the surface; its sort is unchecked against measurements", "r²SCAN": 98.48, "RPBE": 98.61, "PBEsol": 98.75}, {"member": "bare W(110)", "note": "2p3/2 of Si in C6H16NSi, bonded to 3 H and N, and to 3 W of the surface; its sort is unchecked against measurements", "r²SCAN": 100.39, "RPBE": 100.41, "PBEsol": 100.41}, {"member": "bare Ir(111)", "note": "2p3/2 of Si in C6H14NSi, bonded to N, and to 3 Ir of the surface; its sort is unchecked against measurements", "r²SCAN": 99.72, "RPBE": 99.75, "PBEsol": 99.84}, {"member": "bare Pt(111)", "note": "2p3/2 of Si in C6H14NSi, bonded to N, and to 3 Pt of the surface; its sort is unchecked against measurements", "r²SCAN": 99.74, "RPBE": 99.77, "PBEsol": 99.83}], "agreement": {"margin": 0.1, "all methods": {"on_each_member's_sign": {"agree": 10, "disagree": 0}, "on_each_pair's_order": {"agree": 38, "disagree": 0, "too_close_to_tell": 7}}, "RPBE against r²SCAN": {"on_each_member's_sign": {"agree": 10, "disagree": 0}, "on_each_pair's_order": {"agree": 38, "disagree": 0, "too_close_to_tell": 7}, "mean_difference": 0.05, "mean_absolute_difference_as_percent_of_the_mean_size": 0.1, "mean_absolute_difference_in_changes_between_members_as_percent_of_their_mean_size": 5.1}, "PBEsol against r²SCAN": {"on_each_member's_sign": {"agree": 10, "disagree": 0}, "on_each_pair's_order": {"agree": 38, "disagree": 0, "too_close_to_tell": 7}, "mean_difference": 0.116, "mean_absolute_difference_as_percent_of_the_mean_size": 0.1, "mean_absolute_difference_in_changes_between_members_as_percent_of_their_mean_size": 13.0}}}, {"quantity": "shift from free SiH3(NiPr2)'s Si bonded to 3 H and N, in eV", "methods_and_checks": ["Plane-wave PAW DFT in VASP 6.6.1, as the difference of total energies with and without a core hole, corrected on a surface for the hole's periodic images. Each functional takes the same structure, which r²SCAN+rVV10 in our DFT code relaxed, mostly from a learned potential's proposal. Each element's binding energies are tied to one measured line, so the functionals' agreement on their size shows little, and it's their changes between members that test them. The runs have a frozen core, and on our test molecules r²SCAN's 2p shifts of Al, Si, P and S were on average 6 to 7% larger than all-electron PySCF's, by up to 0.6 eV, and some metals' were off by as large a share or more. A small shift whose initial- and final-state parts nearly cancel can be off by a larger one. A member with unlike atoms of an element gives the sort that its note names. Unless the quantity names an element, that atom can be of another element from one member to the next, as the one that binds comes first. Outside metals each face has its own zero, its vacuum level, so a change of binding energy between faces includes that of their potentials, and spectra wouldn't show it as it stands. Members can differ in their site and coverage, and their own records have the known errors."], "members": [{"member": "bare Co(0001)", "note": "2p3/2 of Si in C6H15NSi, bonded to H and N, and to 3 Co of the surface; counted from free SiH3(NiPr2)'s Si bonded to 3 H and N; its sort is unchecked against measurements", "r²SCAN": -1.68, "RPBE": -1.81, "PBEsol": -1.47}, {"member": "bare Cu(111)", "note": "2p3/2 of Si in C6H16NSi, bonded to 2 H and N, and to 3 Cu of the surface; counted from free SiH3(NiPr2)'s Si bonded to 3 H and N; its sort is unchecked against measurements", "r²SCAN": -1.54, "RPBE": -1.68, "PBEsol": -1.39}, {"member": "bare Mo(110)", "note": "2p3/2 of Si in C6H16NSi, bonded to 2 H and N, and to 3 Mo of the surface; counted from free SiH3(NiPr2)'s Si bonded to 3 H and N; its sort is unchecked against measurements", "r²SCAN": -1.85, "RPBE": -1.93, "PBEsol": -1.63}, {"member": "bare Ru(0001)", "note": "2p3/2 of Si in C6H14NSi, bonded to N, and to 3 Ru of the surface; counted from free SiH3(NiPr2)'s Si bonded to 3 H and N; its sort is unchecked against measurements", "r²SCAN": -2.24, "RPBE": -2.3, "PBEsol": -1.93}, {"member": "bare Rh(111)", "note": "2p3/2 of Si in C6H14NSi, bonded to N, and to 3 Rh of the surface; counted from free SiH3(NiPr2)'s Si bonded to 3 H and N; its sort is unchecked against measurements", "r²SCAN": -1.98, "RPBE": -2.02, "PBEsol": -1.65}, {"member": "bare Pd(111)", "note": "2p3/2 of Si in C6H14NSi, bonded to N, and to 3 Pd of the surface; counted from free SiH3(NiPr2)'s Si bonded to 3 H and N; its sort is unchecked against measurements", "r²SCAN": -1.46, "RPBE": -1.56, "PBEsol": -1.2}, {"member": "bare Ta(110)", "note": "2p3/2 of Si in C6H14NSi, bonded to N, and to 4 Ta of the surface; counted from free SiH3(NiPr2)'s Si bonded to 3 H and N; its sort is unchecked against measurements", "r²SCAN": -3.04, "RPBE": -3.08, "PBEsol": -2.75}, {"member": "bare W(110)", "note": "2p3/2 of Si in C6H16NSi, bonded to 3 H and N, and to 3 W of the surface; counted from free SiH3(NiPr2)'s Si bonded to 3 H and N; its sort is unchecked against measurements", "r²SCAN": -1.11, "RPBE": -1.26, "PBEsol": -1.06}, {"member": "bare Ir(111)", "note": "2p3/2 of Si in C6H14NSi, bonded to N, and to 3 Ir of the surface; counted from free SiH3(NiPr2)'s Si bonded to 3 H and N; its sort is unchecked against measurements", "r²SCAN": -1.13, "RPBE": -1.25, "PBEsol": -0.9}, {"member": "bare Pt(111)", "note": "2p3/2 of Si in C6H14NSi, bonded to N, and to 3 Pt of the surface; counted from free SiH3(NiPr2)'s Si bonded to 3 H and N; its sort is unchecked against measurements", "r²SCAN": -0.89, "RPBE": -1.05, "PBEsol": -0.72}], "agreement": {"margin": 0.1, "all methods": {"on_each_member's_sign": {"agree": 10, "disagree": 0}, "on_each_pair's_order": {"agree": 41, "disagree": 0, "too_close_to_tell": 4}}, "RPBE against r²SCAN": {"on_each_member's_sign": {"agree": 10, "disagree": 0}, "on_each_pair's_order": {"agree": 42, "disagree": 0, "too_close_to_tell": 3}, "mean_difference": -0.102, "mean_absolute_difference_as_percent_of_the_mean_size": 6.0, "mean_absolute_difference_in_changes_between_members_as_percent_of_their_mean_size": 7.4}, "PBEsol against r²SCAN": {"on_each_member's_sign": {"agree": 10, "disagree": 0}, "on_each_pair's_order": {"agree": 41, "disagree": 0, "too_close_to_tell": 4}, "mean_difference": 0.222, "mean_absolute_difference_as_percent_of_the_mean_size": 13.1, "mean_absolute_difference_in_changes_between_members_as_percent_of_their_mean_size": 13.4}}}, {"quantity": "N 1s binding energy from the Fermi level, in eV", "methods_and_checks": ["Plane-wave PAW DFT in VASP 6.6.1, as the difference of total energies with and without a core hole, corrected on a surface for the hole's periodic images. Each functional takes the same structure, which r²SCAN+rVV10 in our DFT code relaxed, mostly from a learned potential's proposal. Each element's binding energies are tied to one measured line, so the functionals' agreement on their size shows little, and it's their changes between members that test them. The runs have a frozen core, and on our test molecules r²SCAN's 2p shifts of Al, Si, P and S were on average 6 to 7% larger than all-electron PySCF's, by up to 0.6 eV, and some metals' were off by as large a share or more. A small shift whose initial- and final-state parts nearly cancel can be off by a larger one. A member with unlike atoms of an element gives the sort that its note names. Unless the quantity names an element, that atom can be of another element from one member to the next, as the one that binds comes first. Outside metals each face has its own zero, its vacuum level, so a change of binding energy between faces includes that of their potentials, and spectra wouldn't show it as it stands. Members can differ in their site and coverage, and their own records have the known errors."], "members": [{"member": "bare Co(0001)", "note": "1s of N in C6H15NSi, bonded to 2 C and Si; its own record has a doubt; its sort is unchecked against measurements. With a hole in every cell the work function is under 2 eV, so the species probably draws too many electrons.", "r²SCAN": 398.27, "RPBE": 398.31, "PBEsol": 398.4}, {"member": "bare Cu(111)", "note": "1s of N in C6H16NSi, bonded to 2 C and Si; its sort is unchecked against measurements", "r²SCAN": 397.85, "RPBE": 397.91, "PBEsol": 398.0}, {"member": "bare Mo(110)", "note": "1s of N in C6H16NSi, bonded to 2 C and Si; its sort is unchecked against measurements", "r²SCAN": 397.94, "RPBE": 398.0, "PBEsol": 398.12}, {"member": "bare Ru(0001)", "note": "1s of N in C6H14NSi, bonded to 2 C and Si; its sort is unchecked against measurements", "r²SCAN": 397.78, "RPBE": 397.85, "PBEsol": 397.94}, {"member": "bare Rh(111)", "note": "1s of N in C6H14NSi, bonded to 2 C and Si; its sort is unchecked against measurements", "r²SCAN": 397.83, "RPBE": 397.89, "PBEsol": 397.98}, {"member": "bare Pd(111)", "note": "1s of N in C6H14NSi, bonded to 2 C and Si; its sort is unchecked against measurements", "r²SCAN": 397.96, "RPBE": 398.0, "PBEsol": 398.08}, {"member": "bare Ta(110)", "note": "1s of N in C6H14NSi, bonded to 2 C and Si; its sort is unchecked against measurements", "r²SCAN": 397.47, "RPBE": 397.56, "PBEsol": 397.71}, {"member": "bare W(110)", "note": "1s of N in C6H16NSi, bonded to 2 C and Si, and to W of the surface; its sort is unchecked against measurements", "r²SCAN": 398.54, "RPBE": 398.61, "PBEsol": 398.75}, {"member": "bare Ir(111)", "note": "1s of N in C6H14NSi, bonded to 2 C and Si; its sort is unchecked against measurements", "r²SCAN": 397.92, "RPBE": 398.0, "PBEsol": 398.16}, {"member": "bare Pt(111)", "note": "1s of N in C6H14NSi, bonded to 2 C and Si; its sort is unchecked against measurements", "r²SCAN": 397.78, "RPBE": 397.86, "PBEsol": 397.94}], "agreement": {"margin": 0.1, "all methods": {"on_each_member's_sign": {"agree": 10, "disagree": 0}, "on_each_pair's_order": {"agree": 31, "disagree": 0, "too_close_to_tell": 14}}, "RPBE against r²SCAN": {"on_each_member's_sign": {"agree": 10, "disagree": 0}, "on_each_pair's_order": {"agree": 32, "disagree": 0, "too_close_to_tell": 13}, "mean_difference": 0.065, "mean_absolute_difference_as_percent_of_the_mean_size": 0.0, "mean_absolute_difference_in_changes_between_members_as_percent_of_their_mean_size": 6.1}, "PBEsol against r²SCAN": {"on_each_member's_sign": {"agree": 10, "disagree": 0}, "on_each_pair's_order": {"agree": 31, "disagree": 0, "too_close_to_tell": 14}, "mean_difference": 0.174, "mean_absolute_difference_as_percent_of_the_mean_size": 0.0, "mean_absolute_difference_in_changes_between_members_as_percent_of_their_mean_size": 15.6}}}, {"quantity": "shift from free SiH3(NiPr2)'s N bonded to 2 C and Si, in eV", "methods_and_checks": ["Plane-wave PAW DFT in VASP 6.6.1, as the difference of total energies with and without a core hole, corrected on a surface for the hole's periodic images. Each functional takes the same structure, which r²SCAN+rVV10 in our DFT code relaxed, mostly from a learned potential's proposal. Each element's binding energies are tied to one measured line, so the functionals' agreement on their size shows little, and it's their changes between members that test them. The runs have a frozen core, and on our test molecules r²SCAN's 2p shifts of Al, Si, P and S were on average 6 to 7% larger than all-electron PySCF's, by up to 0.6 eV, and some metals' were off by as large a share or more. A small shift whose initial- and final-state parts nearly cancel can be off by a larger one. A member with unlike atoms of an element gives the sort that its note names. Unless the quantity names an element, that atom can be of another element from one member to the next, as the one that binds comes first. Outside metals each face has its own zero, its vacuum level, so a change of binding energy between faces includes that of their potentials, and spectra wouldn't show it as it stands. Members can differ in their site and coverage, and their own records have the known errors."], "members": [{"member": "bare Co(0001)", "note": "1s of N in C6H15NSi, bonded to 2 C and Si; counted from free SiH3(NiPr2)'s N bonded to 2 C and Si; its own record has a doubt; its sort is unchecked against measurements. With a hole in every cell the work function is under 2 eV, so the species probably draws too many electrons.", "r²SCAN": -0.34, "RPBE": -0.5, "PBEsol": -0.31}, {"member": "bare Cu(111)", "note": "1s of N in C6H16NSi, bonded to 2 C and Si; counted from free SiH3(NiPr2)'s N bonded to 2 C and Si; its sort is unchecked against measurements", "r²SCAN": -0.93, "RPBE": -1.08, "PBEsol": -0.88}, {"member": "bare Mo(110)", "note": "1s of N in C6H16NSi, bonded to 2 C and Si; counted from free SiH3(NiPr2)'s N bonded to 2 C and Si; its sort is unchecked against measurements", "r²SCAN": -1.05, "RPBE": -1.14, "PBEsol": -0.95}, {"member": "bare Ru(0001)", "note": "1s of N in C6H14NSi, bonded to 2 C and Si; counted from free SiH3(NiPr2)'s N bonded to 2 C and Si; its sort is unchecked against measurements", "r²SCAN": -0.8, "RPBE": -0.88, "PBEsol": -0.69}, {"member": "bare Rh(111)", "note": "1s of N in C6H14NSi, bonded to 2 C and Si; counted from free SiH3(NiPr2)'s N bonded to 2 C and Si; its sort is unchecked against measurements", "r²SCAN": -0.66, "RPBE": -0.73, "PBEsol": -0.54}, {"member": "bare Pd(111)", "note": "1s of N in C6H14NSi, bonded to 2 C and Si; counted from free SiH3(NiPr2)'s N bonded to 2 C and Si; its sort is unchecked against measurements", "r²SCAN": -0.39, "RPBE": -0.51, "PBEsol": -0.33}, {"member": "bare Ta(110)", "note": "1s of N in C6H14NSi, bonded to 2 C and Si; counted from free SiH3(NiPr2)'s N bonded to 2 C and Si; its sort is unchecked against measurements", "r²SCAN": -1.27, "RPBE": -1.37, "PBEsol": -1.22}, {"member": "bare W(110)", "note": "1s of N in C6H16NSi, bonded to 2 C and Si, and to W of the surface; counted from free SiH3(NiPr2)'s N bonded to 2 C and Si; its sort is unchecked against measurements", "r²SCAN": -0.17, "RPBE": -0.3, "PBEsol": -0.14}, {"member": "bare Ir(111)", "note": "1s of N in C6H14NSi, bonded to 2 C and Si; counted from free SiH3(NiPr2)'s N bonded to 2 C and Si; its sort is unchecked against measurements", "r²SCAN": -0.14, "RPBE": -0.24, "PBEsol": 0.0}, {"member": "bare Pt(111)", "note": "1s of N in C6H14NSi, bonded to 2 C and Si; counted from free SiH3(NiPr2)'s N bonded to 2 C and Si; its sort is unchecked against measurements", "r²SCAN": -0.06, "RPBE": -0.2, "PBEsol": -0.03}], "agreement": {"margin": 0.1, "all methods": {"on_each_member's_sign": {"agree": 8, "disagree": 0, "too_close_to_tell": 2}, "on_each_pair's_order": {"agree": 40, "disagree": 0, "too_close_to_tell": 5}}, "RPBE against r²SCAN": {"on_each_member's_sign": {"agree": 9, "disagree": 0, "too_close_to_tell": 1}, "on_each_pair's_order": {"agree": 40, "disagree": 0, "too_close_to_tell": 5}, "mean_difference": -0.114, "mean_absolute_difference_as_percent_of_the_mean_size": 19.6, "mean_absolute_difference_in_changes_between_members_as_percent_of_their_mean_size": 7.3}, "PBEsol against r²SCAN": {"on_each_member's_sign": {"agree": 8, "disagree": 0, "too_close_to_tell": 2}, "on_each_pair's_order": {"agree": 41, "disagree": 0, "too_close_to_tell": 4}, "mean_difference": 0.072, "mean_absolute_difference_as_percent_of_the_mean_size": 12.4, "mean_absolute_difference_in_changes_between_members_as_percent_of_their_mean_size": 9.6}}}, {"quantity": "C 1s binding energy from the Fermi level, in eV", "methods_and_checks": ["Plane-wave PAW DFT in VASP 6.6.1, as the difference of total energies with and without a core hole, corrected on a surface for the hole's periodic images. Each functional takes the same structure, which r²SCAN+rVV10 in our DFT code relaxed, mostly from a learned potential's proposal. Each element's binding energies are tied to one measured line, so the functionals' agreement on their size shows little, and it's their changes between members that test them. The runs have a frozen core, and on our test molecules r²SCAN's 2p shifts of Al, Si, P and S were on average 6 to 7% larger than all-electron PySCF's, by up to 0.6 eV, and some metals' were off by as large a share or more. A small shift whose initial- and final-state parts nearly cancel can be off by a larger one. A member with unlike atoms of an element gives the sort that its note names. Unless the quantity names an element, that atom can be of another element from one member to the next, as the one that binds comes first. Outside metals each face has its own zero, its vacuum level, so a change of binding energy between faces includes that of their potentials, and spectra wouldn't show it as it stands. Members can differ in their site and coverage, and their own records have the known errors."], "members": [{"member": "bare Co(0001)", "note": "1s of C in C6H15NSi, bonded to H, N and 2 C; its own record has a doubt; its sort is unchecked against measurements. With a hole in every cell the work function is under 2 eV, so the species probably draws too many electrons.", "r²SCAN": 285.98, "RPBE": 286.01, "PBEsol": 285.97}, {"member": "bare Cu(111)", "note": "1s of C in C6H16NSi, bonded to H, N and 2 C; its own record has a doubt; its sort is unchecked against measurements. With a hole in every cell the work function is under 2 eV, so the species probably draws too many electrons.", "r²SCAN": 286.05, "RPBE": 286.12, "PBEsol": 286.07}, {"member": "bare Mo(110)", "note": "1s of C in C6H16NSi, bonded to H, N and 2 C; its own record has a doubt; its sort is unchecked against measurements. With a hole in every cell the work function is under 2 eV, so the species probably draws too many electrons.", "r²SCAN": 286.0, "RPBE": 286.04, "PBEsol": 286.04}, {"member": "bare Ru(0001)", "note": "1s of C in C6H14NSi, bonded to H, N and 2 C; its own record has a doubt; its sort is unchecked against measurements. With a hole in every cell the work function is under 2 eV, so the species probably draws too many electrons.", "r²SCAN": 285.82, "RPBE": 285.86, "PBEsol": 285.83}, {"member": "bare Rh(111)", "note": "1s of C in C6H14NSi, bonded to H, N and 2 C; its own record has a doubt; its sort is unchecked against measurements. With a hole in every cell the work function is under 2 eV, so the species probably draws too many electrons.", "r²SCAN": 285.85, "RPBE": 285.88, "PBEsol": 285.83}, {"member": "bare Pd(111)", "note": "1s of C in C6H14NSi, bonded to H, N and 2 C; its own record has a doubt; its sort is unchecked against measurements. With a hole in every cell the work function is under 2 eV, so the species probably draws too many electrons.", "r²SCAN": 285.83, "RPBE": 285.85, "PBEsol": 285.82}, {"member": "bare Ta(110)", "note": "1s of C in C6H14NSi, bonded to H, N and 2 C; its own record has a doubt; its sort is unchecked against measurements", "r²SCAN": 285.29, "RPBE": 285.37, "PBEsol": 285.4}, {"member": "bare W(110)", "note": "1s of C in C6H16NSi, bonded to 2 H and C, and to 2 W of the surface; its sort is unchecked against measurements", "r²SCAN": 283.92, "RPBE": 284.01, "PBEsol": 284.1}, {"member": "bare Ir(111)", "note": "1s of C in C6H14NSi, bonded to H, N and 2 C; its own record has a doubt; its sort is unchecked against measurements. With a hole in every cell the work function is under 2 eV, so the species probably draws too many electrons.", "r²SCAN": 285.84, "RPBE": 285.89, "PBEsol": 285.95}, {"member": "bare Pt(111)", "note": "1s of C in C6H14NSi, bonded to H, N and 2 C; its own record has a doubt; its sort is unchecked against measurements", "r²SCAN": 285.63, "RPBE": 285.69, "PBEsol": 285.65}]}, {"quantity": "shift from free SiH3(NiPr2)'s C bonded to H, N and 2 C, in eV", "methods_and_checks": ["Plane-wave PAW DFT in VASP 6.6.1, as the difference of total energies with and without a core hole, corrected on a surface for the hole's periodic images. Each functional takes the same structure, which r²SCAN+rVV10 in our DFT code relaxed, mostly from a learned potential's proposal. Each element's binding energies are tied to one measured line, so the functionals' agreement on their size shows little, and it's their changes between members that test them. The runs have a frozen core, and on our test molecules r²SCAN's 2p shifts of Al, Si, P and S were on average 6 to 7% larger than all-electron PySCF's, by up to 0.6 eV, and some metals' were off by as large a share or more. A small shift whose initial- and final-state parts nearly cancel can be off by a larger one. A member with unlike atoms of an element gives the sort that its note names. Unless the quantity names an element, that atom can be of another element from one member to the next, as the one that binds comes first. Outside metals each face has its own zero, its vacuum level, so a change of binding energy between faces includes that of their potentials, and spectra wouldn't show it as it stands. Members can differ in their site and coverage, and their own records have the known errors."], "members": [{"member": "bare Co(0001)", "note": "1s of C in C6H15NSi, bonded to H, N and 2 C; counted from free SiH3(NiPr2)'s C bonded to H, N and 2 C; its own record has a doubt; its sort is unchecked against measurements. With a hole in every cell the work function is under 2 eV, so the species probably draws too many electrons.", "r²SCAN": -0.36, "RPBE": -0.49, "PBEsol": -0.35}, {"member": "bare Cu(111)", "note": "1s of C in C6H16NSi, bonded to H, N and 2 C; counted from free SiH3(NiPr2)'s C bonded to H, N and 2 C; its own record has a doubt; its sort is unchecked against measurements. With a hole in every cell the work function is under 2 eV, so the species probably draws too many electrons.", "r²SCAN": -0.46, "RPBE": -0.55, "PBEsol": -0.43}, {"member": "bare Mo(110)", "note": "1s of C in C6H16NSi, bonded to H, N and 2 C; counted from free SiH3(NiPr2)'s C bonded to H, N and 2 C; its own record has a doubt; its sort is unchecked against measurements. With a hole in every cell the work function is under 2 eV, so the species probably draws too many electrons.", "r²SCAN": -0.72, "RPBE": -0.8, "PBEsol": -0.65}, {"member": "bare Ru(0001)", "note": "1s of C in C6H14NSi, bonded to H, N and 2 C; counted from free SiH3(NiPr2)'s C bonded to H, N and 2 C; its own record has a doubt; its sort is unchecked against measurements. With a hole in every cell the work function is under 2 eV, so the species probably draws too many electrons.", "r²SCAN": -0.49, "RPBE": -0.56, "PBEsol": -0.42}, {"member": "bare Rh(111)", "note": "1s of C in C6H14NSi, bonded to H, N and 2 C; counted from free SiH3(NiPr2)'s C bonded to H, N and 2 C; its own record has a doubt; its sort is unchecked against measurements. With a hole in every cell the work function is under 2 eV, so the species probably draws too many electrons.", "r²SCAN": -0.37, "RPBE": -0.43, "PBEsol": -0.31}, {"member": "bare Pd(111)", "note": "1s of C in C6H14NSi, bonded to H, N and 2 C; counted from free SiH3(NiPr2)'s C bonded to H, N and 2 C; its own record has a doubt; its sort is unchecked against measurements. With a hole in every cell the work function is under 2 eV, so the species probably draws too many electrons.", "r²SCAN": -0.25, "RPBE": -0.35, "PBEsol": -0.21}, {"member": "bare Ta(110)", "note": "1s of C in C6H14NSi, bonded to H, N and 2 C; counted from free SiH3(NiPr2)'s C bonded to H, N and 2 C; its own record has a doubt; its sort is unchecked against measurements", "r²SCAN": -1.17, "RPBE": -1.25, "PBEsol": -1.14}, {"member": "bare W(110)", "note": "1s of C in C6H16NSi, bonded to H, N and 2 C; counted from free SiH3(NiPr2)'s C bonded to H, N and 2 C; its sort is unchecked against measurements", "r²SCAN": -0.79, "RPBE": -0.93, "PBEsol": -0.78}, {"member": "bare Ir(111)", "note": "1s of C in C6H14NSi, bonded to H, N and 2 C; counted from free SiH3(NiPr2)'s C bonded to H, N and 2 C; its own record has a doubt; its sort is unchecked against measurements. With a hole in every cell the work function is under 2 eV, so the species probably draws too many electrons.", "r²SCAN": 0.04, "RPBE": -0.04, "PBEsol": 0.16}, {"member": "bare Pt(111)", "note": "1s of C in C6H14NSi, bonded to H, N and 2 C; counted from free SiH3(NiPr2)'s C bonded to H, N and 2 C; its own record has a doubt; its sort is unchecked against measurements", "r²SCAN": 0.06, "RPBE": -0.06, "PBEsol": 0.06}], "agreement": {"margin": 0.1, "all methods": {"on_each_member's_sign": {"agree": 8, "disagree": 0, "too_close_to_tell": 2}, "on_each_pair's_order": {"agree": 37, "disagree": 0, "too_close_to_tell": 8}}, "RPBE against r²SCAN": {"on_each_member's_sign": {"agree": 8, "disagree": 0, "too_close_to_tell": 2}, "on_each_pair's_order": {"agree": 37, "disagree": 0, "too_close_to_tell": 8}, "mean_difference": -0.095, "mean_absolute_difference_as_percent_of_the_mean_size": 20.2, "mean_absolute_difference_in_changes_between_members_as_percent_of_their_mean_size": 7.2}, "PBEsol against r²SCAN": {"on_each_member's_sign": {"agree": 8, "disagree": 0, "too_close_to_tell": 2}, "on_each_pair's_order": {"agree": 37, "disagree": 0, "too_close_to_tell": 8}, "mean_difference": 0.044, "mean_absolute_difference_as_percent_of_the_mean_size": 9.3, "mean_absolute_difference_in_changes_between_members_as_percent_of_their_mean_size": 9.6}}}, {"quantity": "shift from free SiH3(NiPr2)'s C bonded to 3 H and C, in eV", "methods_and_checks": ["Plane-wave PAW DFT in VASP 6.6.1, as the difference of total energies with and without a core hole, corrected on a surface for the hole's periodic images. Each functional takes the same structure, which r²SCAN+rVV10 in our DFT code relaxed, mostly from a learned potential's proposal. Each element's binding energies are tied to one measured line, so the functionals' agreement on their size shows little, and it's their changes between members that test them. The runs have a frozen core, and on our test molecules r²SCAN's 2p shifts of Al, Si, P and S were on average 6 to 7% larger than all-electron PySCF's, by up to 0.6 eV, and some metals' were off by as large a share or more. A small shift whose initial- and final-state parts nearly cancel can be off by a larger one. A member with unlike atoms of an element gives the sort that its note names. Unless the quantity names an element, that atom can be of another element from one member to the next, as the one that binds comes first. Outside metals each face has its own zero, its vacuum level, so a change of binding energy between faces includes that of their potentials, and spectra wouldn't show it as it stands. Members can differ in their site and coverage, and their own records have the known errors."], "members": [{"member": "bare Co(0001)", "note": "1s of C in C6H15NSi, bonded to 3 H and C; counted from free SiH3(NiPr2)'s C bonded to 3 H and C; its own record has a doubt; its sort is unchecked against measurements. With a hole in every cell the work function is under 2 eV, so the species probably draws too many electrons.", "r²SCAN": 0.03, "RPBE": -0.15, "PBEsol": -0.01}, {"member": "bare Cu(111)", "note": "1s of C in C6H16NSi, bonded to 3 H and C; counted from free SiH3(NiPr2)'s C bonded to 3 H and C; its own record has a doubt; its sort is unchecked against measurements. With a hole in every cell the work function is under 2 eV, so the species probably draws too many electrons.", "r²SCAN": -0.09, "RPBE": -0.3, "PBEsol": -0.12}, {"member": "bare Mo(110)", "note": "1s of C in C6H16NSi, bonded to 3 H and C; counted from free SiH3(NiPr2)'s C bonded to 3 H and C; its own record has a doubt; its sort is unchecked against measurements", "r²SCAN": -1.03, "RPBE": -1.12, "PBEsol": -0.99}, {"member": "bare Ru(0001)", "note": "1s of C in C6H14NSi, bonded to 3 H and C; counted from free SiH3(NiPr2)'s C bonded to 3 H and C; its own record has a doubt; its sort is unchecked against measurements. With a hole in every cell the work function is under 2 eV, so the species probably draws too many electrons.", "r²SCAN": -0.67, "RPBE": -0.73, "PBEsol": -0.63}, {"member": "bare Rh(111)", "note": "1s of C in C6H14NSi, bonded to 3 H and C; counted from free SiH3(NiPr2)'s C bonded to 3 H and C; its own record has a doubt; its sort is unchecked against measurements. With a hole in every cell the work function is under 2 eV, so the species probably draws too many electrons.", "r²SCAN": -0.57, "RPBE": -0.62, "PBEsol": -0.52}, {"member": "bare Pd(111)", "note": "1s of C in C6H14NSi, bonded to 3 H and C; counted from free SiH3(NiPr2)'s C bonded to 3 H and C; its own record has a doubt; its sort is unchecked against measurements. With a hole in every cell the work function is under 2 eV, so the species probably draws too many electrons.", "r²SCAN": -0.5, "RPBE": -0.6, "PBEsol": -0.48}, {"member": "bare Ta(110)", "note": "1s of C in C6H14NSi, bonded to 3 H and C; counted from free SiH3(NiPr2)'s C bonded to 3 H and C; its own record has a doubt; its sort is unchecked against measurements. With a hole in every cell the work function is under 2 eV, so the species probably draws too many electrons.", "r²SCAN": -0.8, "RPBE": -0.87, "PBEsol": -0.79}, {"member": "bare W(110)", "note": "1s of C in C6H16NSi, bonded to 2 H and C, and to 2 W of the surface; counted from free SiH3(NiPr2)'s C bonded to 3 H and C; its sort is unchecked against measurements", "r²SCAN": -1.47, "RPBE": -1.57, "PBEsol": -1.31}, {"member": "bare Ir(111)", "note": "1s of C in C6H14NSi, bonded to 3 H and C; counted from free SiH3(NiPr2)'s C bonded to 3 H and C; its own record has a doubt; its sort is unchecked against measurements. With a hole in every cell the work function is under 2 eV, so the species probably draws too many electrons.", "r²SCAN": -0.14, "RPBE": -0.18, "PBEsol": -0.02}, {"member": "bare Pt(111)", "note": "1s of C in C6H14NSi, bonded to 3 H and C; counted from free SiH3(NiPr2)'s C bonded to 3 H and C; its sort is unchecked against measurements", "r²SCAN": -0.22, "RPBE": -0.32, "PBEsol": -0.22}], "agreement": {"margin": 0.1, "all methods": {"on_each_member's_sign": {"agree": 7, "disagree": 0, "too_close_to_tell": 3}, "on_each_pair's_order": {"agree": 39, "disagree": 0, "too_close_to_tell": 6}}, "RPBE against r²SCAN": {"on_each_member's_sign": {"agree": 8, "disagree": 0, "too_close_to_tell": 2}, "on_each_pair's_order": {"agree": 39, "disagree": 0, "too_close_to_tell": 6}, "mean_difference": -0.1, "mean_absolute_difference_as_percent_of_the_mean_size": 18.1, "mean_absolute_difference_in_changes_between_members_as_percent_of_their_mean_size": 11.0}, "PBEsol against r²SCAN": {"on_each_member's_sign": {"agree": 7, "disagree": 0, "too_close_to_tell": 3}, "on_each_pair's_order": {"agree": 39, "disagree": 0, "too_close_to_tell": 6}, "mean_difference": 0.037, "mean_absolute_difference_as_percent_of_the_mean_size": 9.2, "mean_absolute_difference_in_changes_between_members_as_percent_of_their_mean_size": 12.9}}}, {"quantity": "shift from the substrate's own line, of a surface atom that the species has changed, in eV", "methods_and_checks": ["Plane-wave PAW DFT in VASP 6.6.1, as the difference of total energies with and without a core hole, corrected on a surface for the hole's periodic images. Each functional takes the same structure, which r²SCAN+rVV10 in our DFT code relaxed, mostly from a learned potential's proposal. Each element's binding energies are tied to one measured line, so the functionals' agreement on their size shows little, and it's their changes between members that test them. The runs have a frozen core, and on our test molecules r²SCAN's 2p shifts of Al, Si, P and S were on average 6 to 7% larger than all-electron PySCF's, by up to 0.6 eV, and some metals' were off by as large a share or more. A small shift whose initial- and final-state parts nearly cancel can be off by a larger one. A member with unlike atoms of an element gives the sort that its note names. Unless the quantity names an element, that atom can be of another element from one member to the next, as the one that binds comes first. Outside metals each face has its own zero, its vacuum level, so a change of binding energy between faces includes that of their potentials, and spectra wouldn't show it as it stands. Members can differ in their site and coverage, and their own records have the known errors."], "members": [{"member": "bare Co(0001)", "note": "2p3/2 of surface Co bonded to H and 9 Co, and to Si of the species; its own record has a doubt; its sort is unchecked against measurements", "r²SCAN": -0.04, "RPBE": 0.0, "PBEsol": -0.03}, {"member": "bare Cu(111)", "note": "2p3/2 of surface Cu bonded to 9 Cu, and to Si of the species; the mean of 1 at -0.06 and 1 at 0.26 in r²SCAN; its sort is unchecked against measurements", "r²SCAN": 0.1, "RPBE": 0.1, "PBEsol": 0.09}, {"member": "bare Mo(110)", "note": "3d5/2 of surface Mo bonded to H and 10 Mo, and to Si of the species; its sort is unchecked against measurements", "r²SCAN": -0.24, "RPBE": -0.25, "PBEsol": -0.25}, {"member": "bare Ru(0001)", "note": "3d5/2 of surface Ru bonded to H and 9 Ru, and to Si of the species; its sort is unchecked against measurements", "r²SCAN": -0.37, "RPBE": -0.36, "PBEsol": -0.37}, {"member": "bare Rh(111)", "note": "3d5/2 of surface Rh bonded to H and 9 Rh, and to Si of the species; its sort is unchecked against measurements", "r²SCAN": -0.2, "RPBE": -0.22, "PBEsol": -0.26}, {"member": "bare Pd(111)", "note": "3d5/2 of surface Pd bonded to H and 9 Pd, and to Si of the species; its sort is unchecked against measurements", "r²SCAN": 0.98, "RPBE": 0.88, "PBEsol": 0.82}, {"member": "bare Ta(110)", "note": "4f7/2 of surface Ta bonded to H and 10 Ta, and to Si of the species; the mean of 1 at 0.28 and 1 at 0.62 in r²SCAN; its sort is unchecked against measurements", "r²SCAN": 0.45, "RPBE": 0.42, "PBEsol": 0.41}, {"member": "bare W(110)", "note": "4f7/2 of surface W bonded to H and 10 W, and to C of the species; its sort is unchecked against measurements", "r²SCAN": -0.17, "RPBE": -0.16, "PBEsol": -0.16}, {"member": "bare Ir(111)", "note": "4f7/2 of surface Ir bonded to H and 9 Ir, and to Si of the species; its sort is unchecked against measurements", "r²SCAN": -0.31, "RPBE": -0.31, "PBEsol": -0.31}, {"member": "bare Pt(111)", "note": "4f7/2 of surface Pt bonded to 9 Pt, and to Si of the species; its sort is unchecked against measurements", "r²SCAN": 0.31, "RPBE": 0.25, "PBEsol": 0.21}], "agreement": {"margin": 0.1, "all methods": {"on_each_member's_sign": {"agree": 8, "disagree": 0, "too_close_to_tell": 2}, "on_each_pair's_order": {"agree": 38, "disagree": 0, "too_close_to_tell": 7}}, "RPBE against r²SCAN": {"on_each_member's_sign": {"agree": 8, "disagree": 0, "too_close_to_tell": 2}, "on_each_pair's_order": {"agree": 38, "disagree": 0, "too_close_to_tell": 7}, "mean_difference": -0.016, "mean_absolute_difference_as_percent_of_the_mean_size": 8.8, "mean_absolute_difference_in_changes_between_members_as_percent_of_their_mean_size": 9.5}, "PBEsol against r²SCAN": {"on_each_member's_sign": {"agree": 8, "disagree": 0, "too_close_to_tell": 2}, "on_each_pair's_order": {"agree": 39, "disagree": 0, "too_close_to_tell": 6}, "mean_difference": -0.036, "mean_absolute_difference_as_percent_of_the_mean_size": 12.6, "mean_absolute_difference_in_changes_between_members_as_percent_of_their_mean_size": 12.8}}}]}